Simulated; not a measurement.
{"material": "amorphous LaAlO₃", "defect": "interstitial Li", "method": "These results are calculated by density functional theory, in the hybrid HSE06 unless a key names another functional. The film is modelled by 6 periodic cells, with no surface, which were chosen from 8 for a low energy and a wide gap. First the learned potential PET-MAD-S 1.6 quenched them from the melt at about 60 K/ps, with springs to keep hot anions from pairing. r²SCAN then aged each by keeping whichever of over 100 local disturbances lowered it, and r²SCAN+rVV10 relaxed it to zero stress. Plain r²SCAN then relaxed its atoms once more. Each site is a random hollow of a cell. The film only relaxes about the defect, and isn't melted or annealed with it, so an impurity that was there during growth may be bonded otherwise. The search can move the defect by a bond or more, and to another place at each charge. Our plane-wave PAW DFT code relaxed each charge at fixed volume and spin, first in r²SCAN (500 eV) from distorted starts and from the neighbouring charges' structures, and then in HSE06 (450 eV) from the best of those, at the k-point (¼, ¼, ¼), with Γ too for the band edges. Spin–orbit coupling and zero-point motion are left out. Charged cells have Kumagai and Oba's correction, and vertical levels that of Gake et al., both in our own code, with the film's dielectric constants from perturbation theory in r²SCAN, at Γ in one to three of its cells.", "known_error": "In our tests, mostly on vacancies, H and main-group guests in oxides and nitrides, a site's thermodynamic level in HSE06 moved by 0.05 eV in VASP at the same structures (root mean square), by 0.2 in a cell four times as large, and by 0.2 with 60% more starts, which moved a mean of six sites by 0.1. Most hardly moved, and a few by 1 eV or more. Those starts moved HSE06's vertical levels by 0.4 eV, and formation energies in both HSE06 and r²SCAN by 0.2, apart from two sites in Si₃N₄. Where we compared them, HSE06's gaps of such cells lay from about 1.5 eV under measured ones (SiO₂ and AlN) to about 1 over (Nb₂O₅), so whether a level near an edge is in a real film's gap isn't settled.", "check_against_measurements": "In HSE06, eleven vertical levels in amorphous oxides were 0.9 eV from measured absorption, photoemission and detrapping energies (root mean square), which misses our bar of 0.6, though an absorption also has the attraction that these leave out. The error in a change was 1.2 eV, against 2.1 for predicting none. HSE06's thermodynamic levels in two silicate glasses failed against redox potentials in melts: under 80% of pairs were in order, and changes were worse than predicting none. A melt compensates each charge and these cells don't, and the errors follow the defect's charge, by about 1 eV for each unit.", "definitions": "A level is the Fermi level at which two relaxed charges are equal in energy, whatever barrier lies between them. A vertical level keeps the atoms of its first charge, and has no attraction between electron and hole. Each method's edges are its own highest filled and lowest empty levels of the same cell with nothing added. They can be tail states, and they and the film's own traps can lie on the miscoordinated atoms that a fast quench leaves. U is the level at which a charge gains an electron less that at which it loses one. It is given only at sites where every carrier is on or beside the defect, and the spin on the Li changes in both steps with no bond between anions made or broken, so its mean needn't be the difference of the mean levels. A carrier counts as spread if under about half of it lies in a sphere of 15 atoms' volume. So small a cell can't hold a shallow, hydrogen-like state. A state with no unpaired electron is spin-restricted. Each method has its own state of each charge, which is the lowest that it found, except that one with a spread carrier has to be 0.7 eV lower to count, and one with a carrier trapped elsewhere 0.5 eV. Charges that weren't tried can be lower, as the film itself can trap further carriers. A bond is any contact within 0.45 Å of the covalent radii's sum that no third atom bridges at over 80°. Formation energies have the Fermi level at the method's own valence edge, and exchange atoms with bcc Li. They leave out what the glass itself gained, where undoing the defect shows a gain. If the Li held all the change, its formal valence would be the charge. An atom's spin or share is that in its Voronoi cell.", "charges_tried": ["+1", "0"], "site": "4 of 6", "place_angstrom": [7.92, 10.29, 6.25], "the_host_cells_atoms_by_number_of_bonds_in_r2scan": {"Al": {"4": 18, "5": 3}, "La": {"5": 1, "6": 6, "7": 10, "8": 4}, "O": {"3": 24, "4": 37, "5": 2}}, "structure_before_relaxing_made_from_the_r2scan_host": {"lattice_angstrom": [[11.902, 0.351, 0.035], [0.346, 11.219, -0.423], [0.026, -0.409, 11.36]], "positions_angstrom": {"Al1": [9.3, 8.89, 8.03], "Al2": [11.75, 7.16, 7.25], "Al3": [11.86, 4.49, 6.2], "Al4": [4.35, 1.67, 6.8], "Al5": [8.43, 8.56, 0.82], "Al6": [2.98, 4.96, 9.39], "Al7": [7.0, 9.37, 9.69], "Al8": [3.85, 4.18, 2.3], "Al9": [6.9, 2.57, 5.66], "Al10": [3.5, 7.81, 3.26], "Al11": [11.81, 8.93, 9.89], "Al12": [4.44, 10.61, 8.64], "Al13": [4.52, 2.49, 10.44], "Al14": [7.47, 3.2, 0.11], "Al15": [6.92, 3.77, 2.6], "Al16": [9.24, 3.97, 4.76], "Al17": [11.14, 1.96, 3.05], "Al18": [2.06, 10.48, 10.51], "Al19": [3.44, 1.39, 0.8], "Al20": [4.9, 1.44, 3.65], "Al21": [9.99, 2.93, 9.36], "La22": [5.13, 9.78, 1.43], "La23": [1.77, 1.89, 4.65], "La24": [2.36, 7.33, 0.39], "La25": [8.06, 5.72, 7.54], "La26": [3.8, 4.68, 5.91], "La27": [9.76, 8.42, 4.97], "La28": [6.03, 10.13, 5.41], "La29": [9.62, 0.05, 11.1], "La30": [11.67, 9.86, 2.2], "La31": [1.97, 9.15, 6.77], "La32": [8.18, 0.57, 3.15], "La33": [9.5, 5.98, 2.02], "La34": [11.05, 5.88, 10.09], "La35": [6.25, 5.96, 11.46], "La36": [5.01, 7.25, 8.21], "La37": [10.38, 0.74, 6.16], "La38": [7.34, 1.38, 8.5], "La39": [1.22, 1.65, 8.37], "La40": [0.93, 6.02, 3.69], "La41": [6.2, 6.78, 4.0], "La42": [1.05, 3.59, 0.58], "O43": [6.67, 6.02, 9.24], "O44": [5.27, 9.36, 9.53], "O45": [6.36, 11.12, 3.05], "O46": [8.87, 2.27, 10.58], "O47": [7.46, 8.31, 5.11], "O48": [4.96, 0.54, 7.99], "O49": [7.23, 2.28, 1.58], "O50": [0.37, 2.91, 2.79], "O51": [3.19, 5.73, 7.82], "O52": [6.2, 2.88, 10.28], "O53": [7.64, 4.69, 0.99], "O54": [12.26, 10.57, 10.26], "O55": [4.11, 6.01, 10.33], "O56": [9.74, 10.0, 6.77], "O57": [2.66, 10.66, 8.82], "O58": [8.08, 4.72, 3.63], "O59": [3.86, 3.14, 0.79], "O60": [9.28, 10.05, 1.13], "O61": [11.23, 5.34, 0.81], "O62": [9.39, 4.5, 8.97], "O63": [1.52, 5.15, 10.35], "O64": [2.8, 2.41, 6.84], "O65": [12.05, 8.43, -0.02], "O66": [2.43, 5.17, 1.93], "O67": [9.97, 7.36, 7.38], "O68": [11.64, 3.03, 9.91], "O69": [3.3, 3.22, 9.47], "O70": [9.7, 1.56, 8.29], "O71": [3.51, 6.43, 4.32], "O72": [8.2, 3.64, 6.13], "O73": [6.38, 2.58, 3.97], "O74": [10.9, 7.7, 3.02], "O75": [7.8, 10.93, 9.62], "O76": [3.91, 0.74, 2.31], "O77": [11.94, 5.48, 7.62], "O78": [9.17, 7.18, 0.04], "O79": [2.93, 9.75, 0.13], "O80": [1.45, 4.36, 5.23], "O81": [5.48, 4.82, 2.44], "O82": [4.25, 0.88, 5.23], "O83": [11.83, 2.78, 6.47], "O84": [4.68, 8.94, 3.89], "O85": [0.63, 7.84, 8.44], "O86": [10.08, 10.42, 3.91], "O87": [5.85, 6.05, 6.28], "O88": [10.1, 9.11, 9.56], "O89": [4.31, 0.71, 10.6], "O90": [1.86, 8.15, 2.77], "O91": [4.45, 7.54, 1.73], "O92": [7.6, 8.51, 8.27], "O93": [3.75, 3.02, 3.64], "O94": [6.97, 8.97, -0.08], "O95": [0.71, -0.14, 6.87], "O96": [4.27, 9.36, 7.08], "O97": [5.56, 2.94, 6.74], "O98": [7.63, 7.64, 2.16], "O99": [1.78, 1.26, 0.33], "O100": [10.35, 1.06, 1.81], "O101": [12.06, 0.73, 3.94], "O102": [12.3, 7.82, 5.73], "O103": [7.41, 0.93, 6.06], "O104": [10.54, 5.09, 5.1], "O105": [9.74, 2.4, 4.11], "Li106": [7.92, 10.29, 6.25]}}, "gap_in_hse06_ev": 5.37, "gap_in_r2scan_ev": 4.31, "levels": [{"charges": "+1/0", "above_valence_edge_in_hse06_ev": 4.43, "below_conduction_edge_in_hse06_ev": 0.94, "above_valence_edge_in_r2scan_ev": 3.66, "notes_on_hse06": ["Here a carrier lies mainly on the film's atoms beyond the defect's first neighbours at charge 0, in a trap that the film has anyway or that the defect made."]}], "gained_by_the_glass_itself_in_hse06_ev": 0.02, "gained_by_the_glass_itself_in_r2scan_ev": 0.02, "states_in_hse06": [{"charge": "+1", "unpaired_electrons": 0, "lowest_of_the_charges_tried_at_fermi_levels": "below 4.43 eV", "formation_energy_in_r2scan_ev": -3.36, "correction_included_in_hse06_ev": 0.13, "bonds_of_the_added_Li": "O at 1.82, O at 1.83, O at 2.08, O at 2.10 Å", "unpaired_electrons_tried_in_either_method": [0], "starts": {"HSE06": 2, "r²SCAN": 7}, "largest_force_ev_per_angstrom": 0.011, "relaxed_positions_of_atoms_that_moved_over_0.15_angstrom": {"Al12": [4.48, 10.86, 8.96], "La27": [9.83, 8.23, 5.0], "La28": [5.65, 10.06, 5.4], "O44": [5.28, 9.4, 9.34], "O47": [7.49, 8.62, 5.05], "O71": [3.63, 6.32, 4.19], "O76": [3.8, 0.77, 2.41], "O84": [4.67, 8.9, 3.71], "O86": [9.96, 10.37, 4.04], "O89": [4.37, 0.77, 10.77], "O96": [4.1, 8.92, 6.69], "Li106": [8.45, 10.42, 5.5]}}, {"charge": "0", "unpaired_electrons": 1, "carriers": "some trapped elsewhere in the film", "lowest_of_the_charges_tried_at_fermi_levels": "above 4.43 eV", "formation_energy_in_r2scan_ev": 0.3, "bonds_of_the_added_Li": "O at 1.83, O at 1.84, O at 1.93, O at 2.13 Å", "atoms_with_most_spin": [{"atom": "La27", "spin": 0.26, "from_the_added_atom_angstrom": 2.7, "bonds": "O at 2.31, O at 2.41, O at 2.42, O at 2.50, O at 2.57, O at 2.66 Å"}, {"atom": "La41", "spin": 0.24, "from_the_added_atom_angstrom": 4.4, "bonds": "O at 2.39, O at 2.42, O at 2.44, O at 2.62, O at 2.75, O at 2.83, O at 2.87 Å"}, {"atom": "La25", "spin": 0.1, "from_the_added_atom_angstrom": 5.2, "bonds": "O at 2.21, O at 2.32, O at 2.52, O at 2.56, O at 2.56, O at 2.84 Å"}], "unpaired_electrons_tried_in_either_method": [1], "starts": {"HSE06": 3, "r²SCAN": 11}, "largest_force_ev_per_angstrom": 0.006, "relaxed_positions_of_atoms_that_moved_over_0.15_angstrom": {"Al8": [3.85, 4.46, 2.52], "Al10": [3.6, 7.56, 3.1], "Al12": [4.48, 10.91, 8.99], "Al13": [4.51, 2.6, 10.6], "Al19": [3.38, 1.52, 0.96], "La27": [9.81, 8.21, 5.04], "La28": [5.6, 10.03, 5.37], "La31": [1.87, 9.13, 6.93], "La41": [6.47, 6.82, 4.09], "O44": [5.27, 9.43, 9.32], "O47": [7.48, 8.82, 5.05], "O58": [8.16, 4.62, 3.53], "O59": [3.84, 3.24, 0.92], "O65": [12.01, 8.56, 0.1], "O70": [9.66, 1.65, 8.17], "O71": [3.72, 6.02, 3.94], "O76": [3.75, 0.78, 2.44], "O84": [4.72, 8.74, 3.72], "O85": [0.6, 7.75, 8.57], "O86": [9.96, 10.39, 4.02], "O89": [4.37, 0.8, 10.81], "O90": [1.92, 8.0, 2.8], "O91": [4.41, 7.51, 1.5], "O96": [4.04, 8.88, 6.68], "Li106": [8.44, 10.43, 5.52]}}]}